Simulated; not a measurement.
{"formula": "AgAlSiS4", "space_group": "I-4", "property": "refractive index and optical absorption", "method": {"name": "r²SCAN by independent particles, moved to HSE06's gap, without excitons, local fields, phonons or spin–orbit coupling", "program": "dft", "known_error": "In our tests on 54 crystals with direct gaps over 1.2 eV, it missed the refractive index measured below the gap by 3% on average, while Abbe numbers were about a quarter too high, and absorption near the edge was often only half the measured."}, "notes": ["Coordinates of k are in the reciprocal axes of the conventional cell.", "The remaining notes are on the crystal's structure and ground state.", "r²SCAN puts Cu's and Ag's filled d levels too high, so such a compound's gap is typically 0.6 to 1.1 eV too narrow, and can close."], "values": {"refractive_index_at_long_wavelengths": 2.22, "electronic_permittivity": 4.93, "refractive_index_at_589_nm": 2.3, "refractive_index_at_589_nm_by_polarisation": {"across c": 2.32, "along c": 2.27}, "birefringence_at_long_wavelengths": 0.048, "birefringence_at_589_nm": 0.05, "abbe_number": 22, "onset_of_direct_absorption_at_1_per_μm_eV": 4.29, "onset_above_band_gap_eV": 0.26, "onset_of_direct_absorption_at_10_per_μm_eV": 4.79, "direct_absorption_at_589_nm_per_μm": 0, "efficiency_of_an_ideal_solar_cell_0.5_μm_thick_by_direct_absorption_percent": 0.0}, "structure": {"cell": {"a": 5.735, "c": 9.417}, "sites": [["Ag", "2a", 0, 0, 0], ["Al", "2b", 0, 0, 0.5], ["Si", "2c", 0, 0.5, 0.25], ["S", "8g", 0.2056, 0.2528, 0.364]], "relaxed_in": "r²SCAN", "starting_structure": "a calculated one from the Alexandria database"}, "ground_state": {"method": "r²SCAN", "program": "dft", "energy_above_hull_meV_per_atom": 7, "magnetic_order": "none"}, "notes_on_the_results": {"notes": ["Every transition is moved up by 0.75 eV, which makes the least direct gap 4.27 eV, as in HSE06. The band gap in HSE06 is 4.03 eV, and without phonons nothing is absorbed between the two.", "The transition across r²SCAN's least direct gap, at a point near k = (0.04, 0.25, 1), is weak: its Kane energy 2|p|²/m is 0.43 eV, as a mean over polarisations (0.31 across c and 0.68 along c). The first transition at that point whose mean Kane energy is 1 eV or more lies 0.97 eV higher.", "The polarisations' onsets lie close together: their spread, from where one reaches 1 per μm to where all do, is 0.02 eV.", "Up to 11 eV, the mean ε₂, smoothed, has peaks of 8.0 at 6.5 eV and 8.3 at 8.4 eV.", "The onsets share the error of HSE06's gap. In our tests on crystals other than halides to which it gave 4 to 6 eV, HSE06 missed 14 measured band gaps by 0.4 eV on average, nearly always too narrow, and 28 edges of absorption by as much, either way."]}, "run_times": {"this_property": ["HSE06 single point with band energies (7 atoms, 32 k-points, bands at 5 k-points): 16 s on 16 vCPUs (AMD EPYC).", "r²SCAN single point with independent-particle optics, 2 runs (7 atoms, 5×5×5 k-mesh): 14 s (1 k-point for the optics, 16 empty bands) and 1.7 min (30 empty bands) on 4 vCPUs (AMD EPYC).", "Together these used 12 vCPU-minutes."]}}